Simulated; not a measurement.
{"formula": "Nb3Au", "space_group": "Pm-3n", "property": "the elastic constants, and the bulk, shear and Young's moduli, in a hybrid", "method": {"name": "small strains in a hybrid, starting from the crystal as relaxed in B3LYP", "program": "dft", "run_in": "B3LYP", "in_general": "The crystal is strained slightly along each independent direction, in the hybrid that relaxed it and its own magnetic order. Each cell's atoms are relaxed on a coarse k-mesh, and r²SCAN's change of stress on a fine one corrects for that, except in a magnetic or correlated insulator, or where a strain nearly closes r²SCAN's gap. The moduli are Hill's means at 0 K. The DFT code relaxes the crystal and each strained cell's atoms, and gives the stresses. Our own scripts combine them and fit the constants.", "caveats": ["Those differ slightly, which adds to the error of any difference between the runs, and can by itself fail a check."]}, "caution": "Some of these results are doubtful; see the notes after them.", "structure": {"cell": {"a": 5.271}, "sites": [["Nb", "6c", 0.25, 0, 0.5], ["Au", "2a", 0, 0, 0]], "relaxed_in": "B3LYP", "starting_structure": "a measured one from the Crystallography Open Database"}, "values": {"bulk_modulus_in_GPa": 178, "shear_modulus_in_GPa": 57, "Young's_modulus_in_GPa": 155}, "notes_on_the_results": {"notes": ["The DFT code strained the relaxed crystal in B3LYP. Its largest moment is 0.19 μB. Its stresses are corrected for a coarse k-mesh by runs of r²SCAN. r²SCAN has next to no gap there, so that correction is rough. With unscreened exchange a metal's shear constants may be further off.", "Elastic constants in GPa (atoms relaxed under strains of about 2%): C₁₁ = 298, C₁₂ = 117, C₄₄ = 41.7.", "A polycrystal, by Hill's mean: bulk modulus 178 GPa, shear modulus 57.1 GPa, Young's modulus 155 GPa, Poisson's ratio 0.35.", "With 125 k-points on the coarse mesh in place of 54, the bulk and shear moduli are 178 and 51.7 GPa, and single strains' stiffnesses move by up to 12%.", "Held at the hybrid's lattice and not its own, and with its atoms relaxed, r²SCAN gives a bulk modulus of 169 GPa and a shear modulus of 64.2 GPa."], "on_the_method": {"caveats": ["The DFT code strained the relaxed crystal in B3LYP. Its largest moment is 0.19 μB. Its stresses are corrected for a coarse k-mesh by runs of r²SCAN.", "r²SCAN has next to no gap there, so that correction is rough. With unscreened exchange a metal's shear constants may be further off.", "With 125 k-points on the coarse mesh in place of 54, the bulk and shear moduli are 178 and 51.7 GPa, and single strains' stiffnesses move by up to 12%."]}}, "run_times": {"this_calculation": ["r²SCAN relaxation in a fixed cell for the elastic constants, 3 runs (8 atoms, 13×13×13 k-mesh, spin-polarised): from 14 s (1 step) to 4.7 min (5 steps) on 16 vCPUs (AMD EPYC), summing to 8.8 min.", "B3LYP relaxation in a fixed cell for the elastic constants, 3 runs (8 atoms, 54 k-points, spin-polarised): from 65 s (1 step) to 6.1 min (7 steps) on 16 vCPUs, summing to 11 min.", "r²SCAN single point for the elastic constants, 10 runs (8 atoms, spin-polarised): from 10 s (54 k-points) to 19 s (5×5×5 k-mesh) on 4 vCPUs (Intel Xeon), summing to 2.4 min.", "r²SCAN single point for the elastic constants, 3 runs (8 atoms, 13×13×13 k-mesh, spin-polarised): 20 to 94 s each on 16 vCPUs, summing to 3.0 min.", "B3LYP single point for the elastic constants, 2 runs (8 atoms, 5×5×5 k-mesh, spin-polarised): 4.0 to 5.0 min each on 16 vCPUs (AMD EPYC).", "Together these used 8.7 vCPU-hours."]}}